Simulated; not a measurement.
{"reaction": "[Zn(H₂O)₆]²⁺ + C₂H₄NO₂⁻ ⇌ [Zn(C₂H₄NO₂)(H₂O)₄]⁺ + 2 H₂O", "what": "Binding of C₂H₄NO₂⁻, to give Zn(II) with 1 × glycinate, at a net charge of +1", "ligand": {"name": "glycinate", "as_a_neutral_molecule": "C₂H₅NO₂", "SMILES_without_its_movable_protons,_and_with_its_donors_numbered": "[NH2:1]CC([O-:2])=[O:3]"}, "about": "An equilibrium in water at 25 °C and infinite dilution, of the sort that decides what wet etches, cleans and polishes dissolve and keep in solution. A complex here has one central atom, and is given in its lowest form found, with whatever number of bound waters that has. Ions and ligands are crossed to fill series, so many of these species would really precipitate, polymerise or react further, or form too slowly to be seen, and none of that is considered.", "series": ["Binding of C₂H₄NO₂⁻, to give M(II) with 1 × glycinate, at a net charge of +1", "Binding of L, with a charge of −1, to give Zn(II) with 1 × L, at a net charge of +1", "Binding of C₂H₄NO₂⁻, to give Zn(II) with n × glycinate, at a net charge of +2 − n"], "method": {"solvent": "There are two models of the water, both inside a continuum. The fuller one gives each solute 12 explicit outer waters, beyond any that are bound to its centre. The other has no outer waters. The continuum has no hydrogen bonds, and hydrates small or highly charged ions too weakly, so without outer waters a reaction that neutralises charge is often too favourable by many powers of ten.", "structures": "The learned potential OrbMol-v2, with a cheap continuum and corrections from DFT, searched the number of bound waters, the donors, the protons' places, the shape and the conformation. The lowest forms were then relaxed in B3LYP-D4 by PySCF, in C-PCM water with SMD's radii, with def2-SVP on H to F, def2-TZVP on heavier atoms (less the main groups' f functions), and diffuse functions on N, chalcogens and halogens. They were ranked by their free energy in ωB97M-V, the main method, less 8 kJ/mol for each bound water, which is our estimate of its gain from outer waters. The lowest was given outer waters, as were any close second and any likely form with one or two more bound waters, which may last only among outer ones. The lowest of those was then taken, by that method and the potential's vibrations, or by DFT's own where those were in doubt. It's used in every method. The model with no outer waters uses the form from which that cluster was begun, which needn't be its own lowest. Except under its clusters, a species is described below as it is with no outer waters.", "outer_waters": "The learned potential searched about 250 arrangements of the outer waters on that form, and B3LYP-D4 relaxed the whole of the likeliest cluster in which the solute keeps its protons and ligands. Its vibrations are from one-sided differences of DFT's forces, less the potential's estimate of their anharmonic error. A solute X has the chemical potential of X(H₂O)₁₂, less that of (H₂O)₁₂ at a twelfth of the liquid's concentration. One minimum so stands for the liquid's many arrangements. Bound waters may come off as it relaxes, which leaves more than 12 outer ones, and those further ones are subtracted at water's own chemical potential. The solute's conformation isn't searched again among the waters, so it may keep an inner hydrogen bond that they would really open. A free ligand, or an ion with only water's ligands, usually has the mean of two or three independent searches. Any CCSD(T) value with outer waters is ωB97M-V's, plus what CCSD(T) changes in the reaction without them, in which each proton is for this counted as H₃O⁺ less H₂O. There is none if a species has another form among the waters.", "free_energies": "All methods share the terms for nuclear motion: a rigid rotor with B3LYP-D4's unscaled harmonic vibrations, from differences of its forces, with Grimme's free-rotor entropy for modes under about 100 cm⁻¹. Small imaginary wavenumbers, which waters' nearly free turns often give, count as real. The terms include the spin's multiplicity and the symmetry number, which for a complex and its clusters is that of its donors on the nearest ideal polyhedron, halved if it's chiral and its ligand isn't. A linear complex has the whole molecule's, if that is larger. Other forms, conformers and orbital degeneracy aren't counted. Solutes are at 1 mol/L, and water is the pure liquid.", "energies": "Final energies are single points by PySCF, in the def2-TZVPD basis with density fitting, in SMD's continuum of water at 25 °C, with SMD18's radii for Br and I and at least 2 Å for each metal. Elements past Kr have def2's scalar-relativistic core potentials, and there is no other relativity, no spin–orbit coupling and no counterpoise correction. The second continuum is C-PCM, with 1.2 times the van der Waals radii (1.32 Å for H, and at least 2.4 Å for metals) and no surface tensions. The values in a vacuum are on the same structures. There most ions with two or more negative charges don't bind their last electrons, which only the basis holds in. CCSD(T) is a composite estimate of its basis limit in a vacuum, with ωB97M-V's solvation energy added: Hartree–Fock in quadruple zeta, MP2's correlation extrapolated from triple and quadruple zeta (both by PySCF), and Psi4's DLPNO-CCSD(T) less its local MP2 in triple zeta, with its normal cut-offs, but for a tight one on pairs and looser ones on triples. The bases are jun-cc-pV(n+d)Z for H, B to F and Al to Cl, cc-pwCVnZ for the d block, and aug-cc-pwCVnZ less its highest diffuse shell for the heavier p block, with core potentials from Cu on. The d block's outer cores and the heavier p block's d shells are correlated, and other cores are frozen. On 14 small reactions of ours, the local approximation was 0.014 eV (0.6% of their mean size) from canonical CCSD(T) on average, and at most 0.04 eV (3%), and bound every complex a little too weakly.", "water": "With outer waters, a water molecule's chemical potential is the step from (H₂O)₁₂ to (H₂O)₁₃, by the means of about 16 searches of each. Without them, it's that of one molecule in the continuum, at 55.34 mol/L.", "properties": "Charges, spins and Wiberg's bond orders are of ωB97M-V's orbitals in SMD, in intrinsic atomic orbitals that are built on the free atoms' Hartree–Fock orbitals. The frontier levels are that calculation's too, where the lowest empty one is often a diffuse state, and the dipole is about the centre of mass.", "tests": "Of 464 species that were searched again with twice the starts, 13 came out over 14 kJ/mol lower with outer waters, which is 2.5 powers of ten in a constant, and 13 as much higher. The largest fall was 25 kJ/mol. Of 925 searches of outer waters on ions that had several, 1 ended over 25 kJ/mol above their middle one, or the lower of two. Such a stray is left out, but wouldn't be noticed in a complex with a ligand, which nearly always has only one. In 189 reactions with no outer waters, ωB97M-V/def2-QZVPPD was 2.9 kJ/mol from the main method on average (4.2% of their free energies' mean size). In 189 reactions with no outer waters, ωB97M-V by Psi4 was 0.9 kJ/mol from the main method on average (1.3% of their free energies' mean size).", "runs": "The runs below include those on rival forms, whose warnings needn't apply to the forms that are used."}, "results": [{"model": "with 12 outer waters", "equation": "[Zn(H₂O)₆]²⁺ + C₂H₄NO₂⁻ ⇌ [Zn(C₂H₄NO₂)(H₂O)₄]⁺ + 2 H₂O", "known_error": "Against 553 binding constants that were measured, or follow from measured constants, ωB97M-V's values with 12 outer waters were 2.5 powers of ten off on average (50% of their mean size), with a mean error of +1.8. The other methods' average misses were: PBE0-D3(BJ) 3.3, r²SCAN-D4 2.9, CCSD(T) 2.5 (on 131). Between like-charged cases that differ only in the ion or the ligand, the 2741 changes were off by 67% of their measured mean size, and 92% of the 1754 of a power of ten or more had the right sign. Within one oxidation state, the 2708 changes were off by 67% of their measured mean size, and 92% of the 1736 of a power of ten or more had the right sign. The check of ωB97M-V, whose marks were 2 powers of ten, 50% and 85%, was missed. For the 172 with a ligand that we class, like this one, as binding by two donors, the mean error was +2.3, with a standard deviation of 1.8. For the 137 with this case's charges, the mean error was +1.3, with a standard deviation of 2.0. For the 45 with this ion, the mean error was +2.7, with a standard deviation of 2.1. For the 20 with this ligand, the mean error was +0.5, with a standard deviation of 1.9.", "scatter": "Independent searches of one solute's outer waters scatter by about 6 kJ/mol, which here is a standard deviation of about 1.3 in the value.", "log₁₀ K of binding": {"ωB97M-V": 7.5, "PBE0-D3(BJ)": 8.6, "r²SCAN-D4": 7.3, "CCSD(T)": 8.6}, "agreement": "The 4 methods agree in sign, and span 1.3, or 17% of ωB97M-V's value. They share the structures and the model of the water, whose errors aren't in that spread."}, {"model": "with no outer waters", "equation": "[Zn(H₂O)₆]²⁺ + C₂H₄NO₂⁻ ⇌ [Zn(C₂H₄NO₂)(H₂O)₄]⁺ + 2 H₂O", "known_error": "Against 553 binding constants that were measured, or follow from measured constants, ωB97M-V's values with no outer waters were 9.3 powers of ten off on average (185% of their mean size), with a mean error of +9.3. The other methods' average misses were: PBE0-D3(BJ) 10.0, r²SCAN-D4 10.1, LC-ωPBE-D3(BJ) 10.4, CCSD(T) 9.1 (on 188). Between like-charged cases that differ only in the ion or the ligand, the 2741 changes were off by 121% of their measured mean size, and 93% of the 1754 of a power of ten or more had the right sign. Within one oxidation state, the 2708 changes were off by 120% of their measured mean size, and 93% of the 1736 of a power of ten or more had the right sign. The check of ωB97M-V, whose marks were 2 powers of ten, 50% and 85%, was missed. For the 172 with a ligand that we class, like this one, as binding by two donors, the mean error was +9.8, with a standard deviation of 4.6. For the 137 with this case's charges, the mean error was +7.7, with a standard deviation of 4.2. For the 45 with this ion, the mean error was +8.0, with a standard deviation of 5.3. For the 20 with this ligand, the mean error was +7.0, with a standard deviation of 3.0.", "log₁₀ K of binding": {"ωB97M-V": 12.6, "PBE0-D3(BJ)": 13.3, "r²SCAN-D4": 12.6, "LC-ωPBE-D3(BJ)": 14.0, "CCSD(T)": 13.8}, "agreement": "The 5 methods agree in sign, and span 1.4, or 11% of ωB97M-V's value. They share the structures and the model of the water, whose errors aren't in that spread.", "in_another_continuum": {"ωB97M-V in C-PCM": 16.8}}], "free_energy's_parts_kJ_per_mol": {"ωB97M-V energy in a vacuum": -801.0, "ωB97M-V SMD solvation": 734.5, "B3LYP-D4 nuclear motion, with spin and symmetry": -5.6, "total with no outer waters": -72.2, "ωB97M-V change to the model with outer waters": 29.4, "total with 12 outer waters": -42.7}, "species": [{"species": "[Zn(H₂O)₆]²⁺", "spin": "singlet", "coordination_number": 6, "shape": "octahedral", "bonds_to_the_centre": [{"donor": "H₂O", "B3LYP-D4_lengths_Å": [2.12, 2.12, 2.121, 2.125, 2.128, 2.128], "ωB97M-V_bond_orders": [0.11, 0.11, 0.11, 0.11, 0.11, 0.11]}], "ωB97M-V_charges_e": {"Zn": 1.58, "H₂O, on average": 0.07}, "most_positive_proton": {"on": "O", "ωB97M-V_charge_e": 0.436, "B3LYP-D4_bond_length_Å": 0.971}, "ωB97M-V_levels_eV": {"highest filled": -12.048, "lowest empty": 0.319}, "ωB97M-V_dipole_D": 6.14, "ωB97M-V_SMD_solvation_energy_kJ_per_mol": -912.2, "CCSD_T1_diagnostic": 0.0096, "B3LYP-D4_zero_point_energy_kJ_per_mol": 382.4, "B3LYP-D4_symmetric_stretch_of_the_bonds_to_the_centre_cm⁻¹": 347, "symmetry_number": 24, "searched": {"relaxations by the learned potential": 264, "constitutions ranked by DFT": 9, "forms that DFT began to relax": 6}, "other_forms": [{"form": "[Zn(H₂O)₅]²⁺", "spin": "singlet", "shape": "trigonal bipyramidal", "donors": {"H₂O": 5}, "free_energy_above_it_with_no_outer_waters_kJ_per_mol": {"ωB97M-V": 15.4, "PBE0-D3(BJ)": 12.4, "r²SCAN-D4": 18.5, "LC-ωPBE-D3(BJ)": 10.0}}], "its_clusters_with_outer_waters": [{"hydrogen_bonds_given_to_the_outer_waters": 12, "hydrogen_bonds_taken_from_them": 5, "ωB97M-V_charge_on_them_e": 0.56, "B3LYP-D4_bonds_to_the_centre_Å": {"H₂O": [2.102, 2.126, 2.15, 2.161, 2.169, 2.171]}, "ωB97M-V_chemical_potential_less_that_with_no_outer_waters_kJ_per_mol": -14.2}, {"hydrogen_bonds_given_to_the_outer_waters": 12, "hydrogen_bonds_taken_from_them": 5, "ωB97M-V_charge_on_them_e": 0.54, "B3LYP-D4_bonds_to_the_centre_Å": {"H₂O": [2.125, 2.137, 2.139, 2.141, 2.162, 2.184]}, "ωB97M-V_chemical_potential_less_that_with_no_outer_waters_kJ_per_mol": -15.3}, {"hydrogen_bonds_given_to_the_outer_waters": 11, "hydrogen_bonds_taken_from_them": 4, "ωB97M-V_charge_on_them_e": 0.56, "B3LYP-D4_bonds_to_the_centre_Å": {"H₂O": [2.119, 2.123, 2.126, 2.138, 2.162, 2.198]}, "ωB97M-V_chemical_potential_less_that_with_no_outer_waters_kJ_per_mol": -17.9}]}, {"species": "C₂H₄NO₂⁻", "spin": "singlet", "most_positive_proton": {"on": "N", "ωB97M-V_charge_e": 0.298, "B3LYP-D4_bond_length_Å": 1.021}, "ωB97M-V_most_negative_donor's_charge_e": -0.8, "ωB97M-V_levels_eV": {"highest filled": -9.152, "lowest empty": 1.204}, "ωB97M-V_dipole_D": 8.14, "ωB97M-V_SMD_solvation_energy_kJ_per_mol": -314.9, "CCSD_T1_diagnostic": 0.0159, "B3LYP-D4_zero_point_energy_kJ_per_mol": 174.2, "symmetry_number": 1, "searched": {"relaxations by the learned potential": 132, "constitutions ranked by DFT": 1, "forms that DFT began to relax": 1}, "its_clusters_with_outer_waters": [{"hydrogen_bonds_given_to_the_outer_waters": 0, "hydrogen_bonds_taken_from_them": 6, "ωB97M-V_charge_on_them_e": -0.44, "ωB97M-V_chemical_potential_less_that_with_no_outer_waters_kJ_per_mol": -21.5}, {"hydrogen_bonds_given_to_the_outer_waters": 0, "hydrogen_bonds_taken_from_them": 6, "ωB97M-V_charge_on_them_e": -0.46, "ωB97M-V_chemical_potential_less_that_with_no_outer_waters_kJ_per_mol": -17.7}, {"hydrogen_bonds_given_to_the_outer_waters": 0, "hydrogen_bonds_taken_from_them": 5, "ωB97M-V_charge_on_them_e": -0.42, "ωB97M-V_chemical_potential_less_that_with_no_outer_waters_kJ_per_mol": -10.9}]}, {"species": "[Zn(C₂H₄NO₂)(H₂O)₄]⁺", "spin": "singlet", "coordination_number": 6, "shape": "octahedral", "opposite_each_other": ["H₂O and H₂O", "H₂O and amine N of C₂H₄NO₂", "H₂O and carboxyl O of C₂H₄NO₂"], "bonds_to_the_centre": [{"donor": "carboxyl O of C₂H₄NO₂", "B3LYP-D4_lengths_Å": [2.072], "ωB97M-V_bond_orders": [0.13]}, {"donor": "amine N of C₂H₄NO₂", "B3LYP-D4_lengths_Å": [2.111], "ωB97M-V_bond_orders": [0.16]}, {"donor": "H₂O", "B3LYP-D4_lengths_Å": [2.142, 2.15, 2.187, 2.188], "ωB97M-V_bond_orders": [0.11, 0.1, 0.09, 0.09]}], "ωB97M-V_charges_e": {"Zn": 1.55, "C₂H₄NO₂": -0.8, "H₂O, on average": 0.06}, "most_positive_proton": {"on": "O", "ωB97M-V_charge_e": 0.433, "B3LYP-D4_bond_length_Å": 0.971}, "ωB97M-V_levels_eV": {"highest filled": -9.954, "lowest empty": 0.425}, "ωB97M-V_dipole_D": 19.62, "ωB97M-V_SMD_solvation_energy_kJ_per_mol": -431.0, "CCSD_T1_diagnostic": 0.0124, "B3LYP-D4_zero_point_energy_kJ_per_mol": 438.4, "symmetry_number": 1, "searched": {"relaxations by the learned potential": 528, "constitutions ranked by DFT": 83, "forms that DFT began to relax": 13}, "other_forms": [{"form": "[Zn(C₂H₄NO₂)(H₂O)₃]⁺", "spin": "singlet", "shape": "trigonal bipyramidal", "donors": {"amine N of C₂H₄NO₂": 1, "carboxyl O of C₂H₄NO₂": 1, "H₂O": 3}, "free_energy_above_it_with_no_outer_waters_kJ_per_mol": {"ωB97M-V": 5.0, "PBE0-D3(BJ)": 1.2, "r²SCAN-D4": 7.1, "LC-ωPBE-D3(BJ)": -0.7}}, {"form": "[Zn(C₂H₄NO₂)(H₂O)₂]⁺", "spin": "singlet", "shape": "tetrahedral", "donors": {"amine N of C₂H₄NO₂": 1, "carboxyl O of C₂H₄NO₂": 1, "H₂O": 2}, "free_energy_above_it_with_no_outer_waters_kJ_per_mol": {"ωB97M-V": 18.8, "PBE0-D3(BJ)": 12.2, "r²SCAN-D4": 24.6, "LC-ωPBE-D3(BJ)": 7.4}}], "B3LYP-D4_harmonic_wavenumbers_cm⁻¹": "45 66 73 73 92 100 108 115 117 125 129 139 149 150 203 217 250 268 295 319 375 396 415 428 429 493 504 524 546 555 571 588 720 907 937 1051 1078 1158 1314 1352 1398 1437 1575 1580 1580 1581 1587 1620 3070 3127 3494 3563 3749 3750 3753 3755 3825 3826 3828 3832", "B3LYP-D4_atoms_Å": "Zn 0.000 0.000 0.000; N 0.623 -1.470 -1.381; C 1.337 -0.792 -2.476; C 1.906 0.572 -2.060; O 1.453 1.099 -0.987; O 2.750 1.105 -2.805; H 1.250 -2.110 -0.888; H -0.141 -2.040 -1.745; H 0.628 -0.595 -3.296; H 2.151 -1.406 -2.887; O -0.521 1.730 1.151; O -1.423 -1.131 1.147; O -1.648 0.615 -1.300; O 1.412 -0.640 1.545; H -0.797 1.537 2.062; H 0.207 2.367 1.233; H -1.087 -1.982 1.476; H -2.230 -1.349 0.654; H -2.327 1.147 -0.855; H -2.131 -0.111 -1.728; H 1.132 -0.448 2.454; H 2.272 -0.200 1.448", "its_clusters_with_outer_waters": [{"hydrogen_bonds_given_to_the_outer_waters": 9, "hydrogen_bonds_taken_from_them": 5, "ωB97M-V_charge_on_them_e": 0.24, "B3LYP-D4_bonds_to_the_centre_Å": {"carboxyl O of C₂H₄NO₂": [2.124], "amine N of C₂H₄NO₂": [2.141], "H₂O": [2.145, 2.149, 2.167, 2.185]}, "ωB97M-V_chemical_potential_less_that_with_no_outer_waters_kJ_per_mol": -21.1}], "the_first_cluster's_B3LYP-D4_atoms_Å": "Zn 0.000 0.000 0.000; N 0.670 -1.356 -1.516; C 1.468 -0.631 -2.514; C 2.060 0.667 -1.963; O 1.512 1.168 -0.929; O 3.024 1.186 -2.569; H 1.239 -2.080 -1.072; H -0.116 -1.832 -1.960; H 0.822 -0.338 -3.356; H 2.283 -1.244 -2.925; O -0.549 1.673 1.231; O -1.292 -1.486 0.850; O -1.551 0.644 -1.398; O 1.490 -0.558 1.472; H -0.627 1.544 2.212; H 0.151 2.363 1.120; H -0.769 -2.312 1.006; H -1.664 -1.244 1.736; H -2.110 1.364 -1.025; H -2.156 -0.122 -1.528; H 1.110 -0.995 2.271; H 2.032 0.202 1.811; O 0.492 -2.007 3.634; H -0.446 -1.717 3.677; H 0.472 -2.773 3.022; O 1.643 3.228 0.730; H 1.753 2.625 -0.049; H 1.677 4.135 0.394; O -0.771 1.411 3.913; H 0.109 1.132 4.288; H -1.050 2.196 4.407; O 2.691 -2.750 0.387; H 3.501 -3.054 0.825; H 2.456 -1.892 0.817; O -2.925 -1.749 -1.358; H -2.477 -1.794 -0.482; H -3.874 -1.732 -1.161; O -2.772 2.706 -0.010; H -3.593 2.458 0.443; H -2.047 2.431 0.599; O 0.296 -3.656 1.372; H 0.057 -4.576 1.186; H 1.185 -3.508 0.965; O 5.271 1.110 1.070; H 6.089 1.450 1.462; H 5.077 1.716 0.309; O 4.570 2.772 -0.993; H 3.988 3.425 -0.574; H 3.969 2.245 -1.584; O 1.635 0.456 4.693; H 1.449 -0.464 4.426; H 2.194 0.817 3.969; O 2.955 1.494 2.462; H 2.561 2.250 1.975; H 3.844 1.356 2.047; O -2.060 -0.891 3.377; H -2.902 -1.071 3.820; H -1.763 0.007 3.666"}], "run_times": ["a search by a learned potential (OrbMol-v2, with a cheap continuum), with single points by B3LYP-D4 in C-PCM water in PySCF, 4 runs (3 to 25 atoms): 18 to 543 s each on 8 vCPUs (AMD EPYC, Intel Xeon).", "relaxation of the likeliest forms by B3LYP-D4 in C-PCM water, in PySCF, 3 runs (19 to 25 atoms): 389 to 987 s each on 8 vCPUs (AMD EPYC, Intel Xeon).", "a search by a learned potential (OrbMol-v2, with a cheap continuum), with single points and forces by B3LYP-D4 in C-PCM water in PySCF, 3 runs (19 to 25 atoms): 164 to 812 s each on 8 vCPUs (AMD EPYC, Intel Xeon).", "relaxation of the likeliest forms by B3LYP-D4 in C-PCM water, in PySCF, 2 runs (3 to 9 atoms): 17 to 30 s each on 4 vCPUs (AMD EPYC).", "vibrations by B3LYP-D4 in C-PCM water, in PySCF, 2 runs (3 to 9 atoms): 5 to 64 s each on 4 vCPUs (AMD EPYC, Intel Xeon).", "def2-TZVPD single points in PySCF, in four functionals in SMD water, and in ωB97M-V also in C-PCM and a vacuum, 11 runs (3 to 25 atoms): 11 to 1,157 s each on 4 vCPUs (AMD EPYC, Intel Xeon).", "vibrations by B3LYP-D4 in C-PCM water, in PySCF, 5 runs (16 to 22 atoms): 155 to 441 s each on 16 vCPUs (AMD EPYC).", "a search of outer waters by a learned potential (OrbMol-v2, with a cheap continuum), 7 runs (45 to 58 atoms): 724 to 1,692 s each on 32 vCPUs (AMD EPYC).", "relaxation with outer waters by B3LYP-D4 in C-PCM water, in PySCF, 7 runs (45 to 58 atoms): 525 to 1,038 s each on 16 vCPUs (AMD EPYC).", "vibrations with outer waters by B3LYP-D4 in C-PCM water, in PySCF, 12 runs (45 to 58 atoms): 1,414 to 2,474 s each on 32 vCPUs (AMD EPYC, Intel Xeon).", "def2-TZVPD single points in PySCF, in three functionals in SMD water, 6 runs (45 to 55 atoms): 602 to 1,275 s each on 16 vCPUs (AMD EPYC, Intel Xeon).", "def2-TZVPD single points in PySCF, in three functionals in SMD water (58 atoms): 969 s on 32 vCPUs (Intel Xeon)."]}